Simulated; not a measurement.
{"formula": "CrFe11Si4", "space_group": "R-3m", "property": "altermagnetism and spin splitting", "method": {"name": "r²SCAN", "program": "dft", "known_error": "Its classing of a given order agreed with a second analysis for all 137 antiferromagnets in our tests, so it is as sure as the calculated order and structure."}, "notes": ["In the calculated order, spins are parallel out to 2.48 Å, and opposed in all of the Fe5–Fe5 pairs at 2.75 Å and in none of the Fe3–Fe6 pairs at 2.81 Å. An element's sites are numbered as they come in the structure. The real crystal's pattern can be another.", "The remaining notes are on the crystal's structure and ground state.", "r²SCAN puts the magnetic metals Cr, Fe and Co too low in energy beside many of their compounds, so one that has been made can seem unstable, most of all where that element is among its competing phases.", "r²SCAN can give a metal moments that are too large, or that the real one lacks, and can choose the wrong order."], "structure": {"cell": {"a": 3.983, "c": 38.78}, "sites": [["Cr", "3a", 0, 0, 0], ["Fe", "3b", 0, 0, 0.5], ["Fe", "6c", 0, 0, 0.0615], ["Fe", "6c", 0, 0, 0.1877], ["Fe", "6c", 0, 0, 0.25], ["Fe", "6c", 0, 0, 0.3139], ["Fe", "6c", 0, 0, 0.4373], ["Si", "6c", 0, 0, 0.1249], ["Si", "6c", 0, 0, 0.3752]], "relaxed_in": "r²SCAN", "starting_structure": "a calculated one from the Materials Project"}, "values": {"is_altermagnet": false, "largest_spin_moment_within_a_sphere_μB": 2.7}, "ground_state": {"method": "r²SCAN", "program": "dft", "energy_above_hull_meV_per_atom": 44, "magnetic_order": "antiferromagnetic"}, "notes_on_the_results": {"notes": ["It isn't an altermagnet, since a translation takes one spin's atoms to the other's, which makes the two spins' bands the same at every k-point. None of the orders that were searched is one."]}}